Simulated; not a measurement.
{"formula": "BiS2", "space_group": "C2/m", "property": "lattice thermal conductivity", "of": {"temperature_K": 600}, "method": {"name": "the phonons' Boltzmann equation with three-phonon, four-phonon and isotope scattering, and wave-like tunnelling between branches, on forces from r²SCAN+rVV10", "program": "The DFT code, phono3py 4.13 and FourPhonon 1.3, with our own scripts for the force constants", "known_error": "In our tests near 300 K, some in PBEsol, crystals that were too anharmonic for this method or had imaginary modes came out at 0.3 to 4 times the measured value."}, "notes": ["Wavevectors q are in the reciprocal axes of the conventional cell.", "The vibrations are calculated without spin–orbit coupling, which can shift them with such heavy atoms.", "The remaining notes are on the crystal's structure and ground state.", "Without spin–orbit coupling, the gap in r²SCAN+rVV10 of a compound of Pb, Bi or Po can be far wider than the real one, as it is in PbTe and Bi₂Te₃.", "With spin–orbit coupling a gap in r²SCAN+rVV10 is usually too narrow, so it needn't be nearer the real one than the gap without."], "caution": "Some of these results are doubtful; see the notes after them.", "values": {"conductivity_W_per_m_K": null}, "structure": {"cell": {"a": 15.835, "b": 4.021, "c": 11.404, "beta": 127.47}, "sites": [["Bi", "4i", 0.1053, 0, 0.3844], ["Bi", "4i", 0.203, 0, 0.1047], ["S", "4i", 0.1565, 0, 0.841], ["S", "4i", 0.2866, 0, 0.6509], ["S", "4i", 0.4229, 0, 0.4653], ["S", "4i", 0.4642, 0, 0.052]], "relaxed_in": "r²SCAN+rVV10", "starting_structure": "a calculated one from the Materials Project"}, "ground_state": {"method": "r²SCAN+rVV10", "program": "dft", "energy_above_hull_meV_per_atom": 11, "magnetic_order": "none"}, "notes_on_the_results": {"notes": ["The conductivity isn't settled, since at 600 K the calculated widths of its phonons are on average 9.8% of their frequencies, and we trust this perturbation theory only up to 8%. The fitted force constants give no imaginary phonon.", "Much of the heat would pass by tunnelling between modes, which this method overestimates in a crystal of weakly bound layers, chains or molecules. The solution itself came to 0.87 W/(m K), as a mean over directions. That and the figures below may be far off, and count as no values. In our tests, crystals that were too anharmonic mostly came out at 0.4 to 0.9 times their measured conductivities, but CuI at 4 times. The force constants were fitted to the forces in 118 randomly displaced supercells, with Born charges found by perturbation theory with r²SCAN.", "By direction, the solution came to 0.90 W/(m K) along a, 1.28 along b and 0.62 along c, and its principal values are 0.42, 0.90 and 1.28. The lowest lies 3° from the normal to a and b. The lowest isn't settled, since much of it is tunnelling between modes, which this method overestimates across weakly bound layers or chains.", "The heat capacity is 1.69 MJ/(m³ K). In displacements as large as classical thermal motion's, the cubic forces are 26% of the harmonic ones. The strongest bonds set that figure, which says little of a loosely held atom. Over all the modes, most of which carry little heat, the phonons' widths are on average 9.8% of their frequencies. Four-phonon collisions make 22% of the scattering of those that carry the heat.", "Half of the heat is carried by phonons below 30 cm⁻¹, and nine tenths below 114, in a spectrum that reaches 492 and whose widest gap runs from 298 to 472. Half is carried by free paths of over 8.1 nm, in modes that hold 1.2% of the heat capacity. Half is carried by phonons that are faster than 1.6 km/s, and half by those that live longer than 5.3 ps. These medians follow whichever modes still carry the heat, so more scattering can raise them.", "By frequency, in steps of 20 cm⁻¹ from zero, the shares of the heat are 24, 40, 13, 9, 2, 2, 2 and 3%, with 5% above 160. By branch, counted from the lowest at each wavevector, the first 6 carry 19, 23, 19, 7, 3 and 2%, and the other 30 together 28%.", "These are the 8 modes with the largest shares of the heat on this mesh of 750 wavevectors, each with its number of equivalent wavevectors, its frequency, speed and lifetime, and their joint share: branch 3 at q = (1/5, 0, −1/5), ×2, 20 cm⁻¹, 3.5 km/s, 19 ps, 3.0%; branch 3 at q = (1/5, 0, 0), ×2, 20 cm⁻¹, 3.8 km/s, 16 ps, 2.6%; branch 2 at q = (1/5, 1/15, −1/5), ×4, 16 cm⁻¹, 1.9 km/s, 36 ps, 2.5%; branch 3 at q = (0, 1/15, 0), ×2, 20 cm⁻¹, 3.5 km/s, 17 ps, 2.5%; branch 2 at q = (1/5, 1/15, 0), ×4, 16 cm⁻¹, 2.0 km/s, 23 ps, 1.8%; branch 3 at q = (1/5, 1/15, 0), ×4, 26 cm⁻¹, 3.0 km/s, 9.1 ps, 1.6%; branch 2 at q = (0, 1/15, 0), ×2, 12 cm⁻¹, 2.2 km/s, 27 ps, 1.6%; branch 3 at q = (1/5, 1/15, −1/5), ×4, 28 cm⁻¹, 3.1 km/s, 7.6 ps, 1.6%. The modes nearest Γ also stand for the longer waves that the mesh misses, so their shares, and those of the lowest frequencies, depend on the mesh. The four-phonon rates are sampled at random, so the lifetime and share of a mode that is scattered mostly that way can be far off.", "It would be 24% higher without four-phonon scattering, the same with one isotope of each element, and 2% lower by relaxation times, which treat every collision as resisting the flow. Tunnelling between modes gives 29% of it, or 0.25 W/(m K), which is left out of the shares of the heat above. Tunnelling isn't calculated again for any figure in grains, with one isotope or without four-phonon scattering. Our own correction for the longest sound waves, which phono3py's mesh samples poorly, gives 9% of the conductivity. In grains of 100 nm, whose walls scatter every phonon, it is 0.77 W/(m K), or 89% as much.", "At 600 K its phonons are strongly damped. Heat then also shifts their frequencies, which is left out, and can change the value by a third or more.", "A separate calculation of its harmonic spectrum, by frozen waves, found no imaginary mode at its own wavevectors."]}, "run_times": {"this_property": ["Drawing of randomly displaced supercells: 1 s on 4 vCPUs (Intel Xeon).", "r²SCAN+rVV10 single point, 122 runs: from 15 s (36 atoms, 8 k-points) to 1.7 min (60 atoms, 4 k-points) on 16 vCPUs, summing to 70 min.", "r²SCAN DFPT permittivity and Born charges with their ground state (12 atoms, 60 k-points, 120-point k-mesh for the field's response in a reduced basis): 4.3 min on 16 vCPUs (AMD EPYC).", "phono3py and FourPhonon, phonon Boltzmann transport with three-phonon scattering and randomly sampled four-phonon processes, after a fit of force constants to given forces (12 atoms, 750 three-phonon q-points): 5.4 min on 16 vCPUs (Intel Xeon).", "Together these used 21 vCPU-hours."]}}